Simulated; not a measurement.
{"formula": "C14H14Br2NbO4", "space_group": "C2/c", "property": "effective masses", "method": {"name": "r²SCAN+rVV10 without spin–orbit coupling or phonons, as the bare bands' conductivity masses, averaged over each edge's carriers at 300 K", "program": "The DFT code and BoltzTraP2 26.3.1"}, "notes": ["A carrier's mass is the harmonic mean over directions.", "The distance to the next band is the least at one k-point, among the states within 0.1 eV of the edge.", "The moments are held in their order, which a real crystal may have lost at 300 K. Another order, even of nearly the same energy, can halve or double a heavy mass.", "Values are capped at 50 mₑ. A heavier mass is only rough, and the interpolation's noise can make it far too light.", "Coordinates of k are in the reciprocal axes of the conventional cell.", "The remaining notes are on the crystal's structure and ground state.", "Without a U, the gap in r²SCAN+rVV10 of a compound with moments on an open d shell can be several times too narrow.", "r²SCAN+rVV10 can choose the wrong magnetic order, or give one to a crystal that really has none."], "caution": "Some of these results are doubtful; see the notes after them.", "structure": {"cell": {"a": 19.421, "b": 7.219, "c": 14.242, "beta": 132.61}, "sites": [["Nb", "4e", 0, 0.0347, 0.25], ["H", "8f", 0.0163, 0.2387, 0.5992], ["H", "8f", 0.0769, 0.3623, 0.8242], ["H", "8f", 0.0984, 0.0904, 0.1432], ["H", "8f", 0.1296, 0.4132, 0.2068], ["H", "8f", 0.2005, 0.1789, 0.389], ["H", "8f", 0.1947, 0.3913, 0.7263], ["H", "8f", 0.2425, 0.382, 0.2595], ["C", "8f", 0.0635, 0.1671, 0.6897], ["C", "8f", 0.0931, 0.2311, 0.8064], ["C", "8f", 0.1071, 0.0062, 0.2133], ["C", "8f", 0.1523, 0.0938, 0.9008], ["C", "8f", 0.1609, 0.0534, 0.3421], ["C", "8f", 0.193, 0.1065, 0.0328], ["C", "8f", 0.1991, 0.4722, 0.2623], ["O", "8f", 0.1673, 0.217, 0.068], ["O", "8f", 0.2384, 0.4836, 0.3917], ["Br", "8f", 0.0624, 0.2978, 0.4181]], "relaxed_in": "r²SCAN+rVV10", "starting_structure": "a measured one from the Crystallography Open Database"}, "values": {"electron_mass_mₑ": 24, "electron_masses_by_direction_mₑ": {"along b": 13, "normal to the ab plane": 22, "along a": "over 50"}, "electron_density_of_states_mass_mₑ": 9.0, "effective_density_of_conduction_states_at_300_K_per_cm3": 6.8e+20, "conduction_bottom_at": "zone-boundary point k = (1, 0, −0.5)", "distance_to_the_next_conduction_band_of_its_spin_eV": 1.06, "hole_mass_mₑ": "over 50", "hole_masses_by_direction_mₑ": {"along b": 34, "at 9° from the normal to the ab plane": "over 50", "at 9° from a": "over 50"}, "hole_density_of_states_mass_mₑ": 15, "effective_density_of_valence_states_at_300_K_per_cm3": 1.5e+21, "valence_top_at": "zone-boundary point k = (0.5, 0.5, −0.5)", "distance_to_the_next_valence_band_of_its_spin_eV": 1.27}, "ground_state": {"method": "r²SCAN+rVV10", "program": "dft", "energy_above_hull_meV_per_atom": 233, "magnetic_order": "antiferromagnetic"}, "notes_on_the_results": {"notes": ["Electrons, whose edge lies at the zone-boundary point k = (1, 0, −0.5): 13.0 mₑ along b, 22.1 normal to the ab plane and 350 along a, with a harmonic mean of 23.9. Their density-of-states mass, with all bands and valleys, is 9.03 mₑ. At the edge's own wavevector, the next band of its spin lies 1.14 eV higher. Among the states within 0.1 eV of the edge, that vertical distance falls to about 1.06 eV.", "Holes, whose edge lies at the zone-boundary point k = (0.5, 0.5, −0.5): 33.9 mₑ along b, 120 at 9° from the normal to the ab plane and 1000 at 9° from a, with a harmonic mean of 77. Their density-of-states mass, with all bands and valleys, is 15.2 mₑ. At the edge's own wavevector, the next band of its spin lies 1.31 eV lower. Among the states within 0.1 eV of the edge, that vertical distance falls to about 1.27 eV.", "The gap of these bands, 1.22 eV, is well under HSE06's, 2.08, so their edges may be other states than the real ones, or have other shapes.", "The remaining notes are on the crystal's structure and ground state.", "The spins lie 7.1 Å or more apart and hardly couple, so they would be paramagnetic at all but the lowest temperatures."], "on_the_method": {"known_error": "We have no test on magnets or on crystals of molecules or on bands as narrow as its electrons' and holes', whose masses depend strongly on the functional, and whose real carriers often hop as small polarons."}}, "run_times": {"this_property": ["r²SCAN+rVV10 single point with band energies, 5 runs (70 atoms, 60 k-points, spin-polarised): from 61 s (bands at 25 k-points) to 22 min (bands at 320 k-points) on 16 vCPUs, summing to 33 min.", "BoltzTraP2, band interpolation and Boltzmann transport (70 atoms, 4 bands, 38 irreducible k-points): 2 s on 4 vCPUs (AMD EPYC).", "Together these used 8.7 vCPU-hours."]}}